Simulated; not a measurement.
{"formula": "LuBiO3", "space_group": "Pnma", "property": "point defect", "of": {"defect": "Bi vacancy"}, "method": {"name": "r²SCAN supercell at one k-point, searched from several starting structures in PBEsol, corrected for its size, and set against HSE06's band edges", "program": "VASP 6.6.1, with our DFT code for the band edges and the permittivity, and pydefect 0.10.1 for the correction", "known_error": "This sort of defect wasn't checked systematically, but donors' levels deeper than 0.1 eV were 0.4 eV from measured ones on average, and anion vacancies' 0.6 eV, and localised holes were up to 0.8 eV too deep; formation energies were 0.5 eV off for Schottky and Frenkel pairs, nearly all in halides, and a like calculation of neutral oxygen vacancies was 0.8 eV off."}, "notes": ["Charges from +1 to −3 were calculated, in a supercell of 80 atoms whose images lie 11.4 Å apart. There, at one mean-value k-point, away from Γ, VASP relaxed 28 defect structures with PBEsol, and then, with r²SCAN, the best at each charge that the defect held. A relaxation stops, often at its first step in the second functional, once it is predicted to gain under 4 meV more in the first or 8 meV in the second, and that gain is counted. One that runs out of steps may have up to 50 meV left. The size correction (after Kumagai and Oba) uses a static permittivity of 25 to 45 by axis.", "At a charge of −1 or above, the vacancy's holes can bond the anions around it in many ways. So further starting structures brought those anions together, or moved one towards the empty site. The most promising new structures, if any, were also relaxed in r²SCAN, and count where it finds them clearly lower. A still lower one isn't ruled out.", "In such a compound of Bi, HSE06's gap may be too wide as well as too narrow, and the levels' depths err with it. The edges' error also passes into the formation energies of charged states, and of those with a shallow or localised carrier.", "The remaining notes are on the crystal's structure and ground state.", "With spin–orbit coupling a gap in r²SCAN is usually too narrow, so it needn't be nearer the real one than the gap without."], "caution": "Some of these results are doubtful; see the notes after them.", "values": {"host_band_gap_eV": 3.96, "stable_charges": [-1, -2, -3], "further_charges_may_be_stable": true, "transition_levels": [{"charges": "-1/-2", "above_valence_band_eV": null, "below_conduction_band_eV": null}, {"charges": "-2/-3", "above_valence_band_eV": 0.85, "below_conduction_band_eV": 3.11, "kind": "hole localised at the defect"}], "formation_energy_with_fermi_level_at_valence_band_top_eV": {"-1": null, "-2": 5.11, "-3": 5.96}, "formation_energy_with_fermi_level_in_mid_gap_eV": 0.02, "growth_for_these_energies": {"favours_the_defect": "most", "chemical_potentials_from_elements_at_0_K_eV": {"Bi": -1.56}, "in_equilibrium_with": ["the phases into which the crystal would decompose, in its place", "O₂ gas at 1000 K and 1 bar", "solid Bi₂O₃ from the Materials Project"]}, "opposite_growth": {"chemical_potentials_from_elements_at_0_K_eV": {"Bi": 0.0}, "in_equilibrium_with": ["the phases into which the crystal would decompose, in its place", "elemental Bi"], "adds_to_formation_energy_eV": 1.56}, "unpaired_electrons": {"-2": 1, "-3": 0}}, "structure": {"cell": {"a": 6.122, "b": 8.282, "c": 5.683}, "sites": [["Lu", "4a", 0, 0, 0], ["Bi", "4c", 0.0333, 0.25, 0.4878], ["O", "4c", 0.4538, 0.25, 0.639], ["O", "8d", 0.1828, 0.5635, 0.669]], "relaxed_in": "r²SCAN", "starting_structure": "a calculated one from the Open Quantum Materials Database"}, "ground_state": {"method": "r²SCAN", "program": "our DFT code", "energy_above_hull_meV_per_atom": 36, "magnetic_order": "none"}, "notes_on_the_results": {"notes": ["From another starting structure this defect rearranged the whole cell, so a lower form exists, its energies are upper limits, and its levels may be wrong.", "Aligned by the mean electrostatic potential, HSE06's valence-band top lies 0.46 eV below r²SCAN's, and its conduction-band bottom 0.17 eV above r²SCAN's, whose gap is 3.33 eV with the supercell's settings. These values leave out spin–orbit coupling, which narrows the ground state's gap by 0.46 eV. Unless it is said below, a deep level stays put while those edges move, so its depth changes by that edge's shift.", "The level (−1/−2) isn't given: a further hole may well be held like the one before it, but this method can't show how deeply. At the level (−2/−3) the hole is localised on and around one O (one with 1 Bi and 2 Lu neighbours). Its energy is taken from the orbital that it empties, in the distorted cell with that orbital filled, since r²SCAN would spread it out, and moves with the valence-band top from r²SCAN to HSE06. In our tests holes that spread this far over their neighbours came out 0.2 to 0.3 eV too deep in a cell of the usual size. It isn't known whether the defect can turn positive.", "At a charge of −3, its 3 nearest O (at first 2.18 to 2.22 Å away) move by 0.3 to 0.5 Å outwards. At a charge of −2 the defect has the localised hole. 28% of its orbital is on one O, with 20% on one Bi and 35% in all on three more O nearby. The first O's 2 bonds to Lu, of 2.10 Å, lengthen by 0.09 Å, and its bond to Bi, of 2.43 Å, shortens by 0.19 Å. The O moves 0.25 Å relative to those neighbours.", "These energies put the crystal 36 meV per atom above its competing phases of other formulas, so it is taken as level with them, which narrows the chemical potentials' range or fixes them.", "The following capture's numbers are only for information, and aren't settled, since the carrier is loosely trapped, and in GaN such a one's emission came out 0.8 eV too low. At a charge of −2 the defect can capture an electron from the conduction-band bottom, which frees 3.11 eV. The atoms then move, by 2.3 amu^½ Å in mass-weighted distance, and give 0.77 eV to phonons, so the emission peaks at 2.33 eV. Of that relaxation, 0.26 eV is the correction for the cell's size, mostly for the ions' polarisation beyond it. The motion and its forces are only those within the cell. By the forces that set off that motion, the phonons' mean energy is 60 meV, and so the Huang–Rhys factor is 13. That makes the band 0.51 eV wide at half its height in the cold, and 0.56 eV at 300 K. The two states' parabolas cross 1.8 eV up, which is the classical barrier to capture without light. Any error in HSE06's gap passes into these energies.", "These further numbers aren't settled. States at a charge of +1, 0 and −1 aren't counted, since this method can't put a further, loosely held hole on the same footing as the trapped first one. If they are counted, then by r²SCAN's own states, at +1, 0, −1, −2 and −3, without the trapped one, the metastable (0/−1) lies 0.65 eV above the valence-band top, (+1/−1) lies 0.79 eV above the valence-band top, (−1/−3) lies 0.83 eV above the valence-band top and the metastable (−1/−2) lies 1.38 eV above the valence-band top. A carrier in a wide orbital is counted from its band edge there, and moves with it from r²SCAN to HSE06. The energy of so spread a hole depends on the cell. At its one k-point, the perfect crystal's highest filled level lies 0.12 eV below the valence-band top.", "Whether the perfect crystal traps a hole as deeply isn't known. Whether a charge more positive than −1 is stable isn't known, since that turns on an energy that this method can't give.", "These numbers aren't settled, and are only for information. With the Fermi level at the valence-band top, the formation energy came out at 4.99 eV or less at a charge of 0 and 5.01 eV or less at −1. A bound isn't a run's energy, but that of the next charge with a weakly bound carrier added.", "O₂ is taken as no richer than at 1000 K and 1 bar, and all else is at 0 K. With the Fermi level less than 1.97 eV below the conduction-band bottom its energy is below zero, so it would form until it had pushed the Fermi level back.", "Another form of this crystal is 5 meV per atom lower, so this one may be unstable to a distortion that this supercell can't hold.", "The remark that a lower form exists rests on a run at a charge of −4, beyond the charges that were calculated here. So a further charge may be stable, but that doesn't show a lower form at any of these.", "The remaining notes are on the crystal's structure and ground state.", "Without spin–orbit coupling, a wide gap in r²SCAN of an oxide of Bi is typically within about 10% of the measured edge of absorption."]}, "run_times": {"this_property": ["Our DFT code, r²SCAN single point (20 atoms, 36 k-points): 10 s on 4 vCPUs (AMD EPYC).", "Our DFT code, HSE06 single point with band energies (20 atoms, 24 k-points, bands at 3 k-points): 95 s on 16 vCPUs (AMD EPYC).", "Our DFT code, r²SCAN single point with band energies (20 atoms, 64 k-points, bands at 4 k-points): 17 s on 4 vCPUs (AMD EPYC).", "Our DFT code, r²SCAN DFPT Γ-point phonons, permittivity and Born charges with their ground state (20 atoms, 36 k-points, further k-points of its own for the field's response): 74 s on 16 vCPUs (AMD EPYC).", "pydefect, finite-size charge corrections, 38 runs: 2 to 4 s each on 4 vCPUs (AMD EPYC), summing to 93 s.", "Its runs, timed or not, include those on the perfect crystal, and any on an element, but not those behind its hull of competing phases."]}}